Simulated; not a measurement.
{"formula": "Cs2Ti(IO3)6", "space_group": "R-3", "property": "phonon spectrum", "method": {"name": "harmonic phonons by finite displacements in r²SCAN", "program": "The DFT code for the forces and phonopy 4.13 for the interpolation, with our own scripts for the force constants and sums", "known_error": "In our tests of r²SCAN on insulators without moments, the highest optical frequency at Γ, without any longitudinal shift, was typically 1.3% from the measured one (91 crystals) and the entropy at 298 K 1.2% (62), with nine in ten within about 6 and 4%, but one soft polar mode was 30% too low."}, "notes": ["The force constants are from frozen waves at 4 distinct wavevectors, on a superlattice that is at least 15 Å across.", "The LO–TO splitting is from Born charges and ε∞ found by perturbation theory with r²SCAN.", "The sums over the modes are given whether or not the crystal survives to each temperature, and leave out anharmonicity and thermal expansion.", "An instability between the calculated wavevectors could be missed, as could a weak one to a uniform strain.", "The Debye temperature is that of a Debye spectrum with the same mean frequency, and can lie far from the usual one, which rests on the sound waves.", "The dispersion's lines are in the reciprocal axes of the conventional cell, and run from Γ up to the wave that doubles the primitive cell. A point with * is interpolated, which is least sure for the lowest branches, and can make a real mode imaginary. At ζ = 0 the longitudinal modes have their shift for that direction.", "Wavevectors q are in the reciprocal axes of the conventional cell.", "The values leave out spin–orbit coupling.", "The remaining notes are on the crystal's structure and ground state.", "In a wide-gap oxide of Ti, V, Nb, Ta, Mo or W, the gap in r²SCAN is typically 0 to 15% below the measured edge of absorption, by our tests."], "values": {"has_imaginary_modes": false, "highest_frequency_cm-1": 863, "optical_frequencies_at_gamma_cm-1": [47, 52, 52, 59, 59, 59, 70, 70, 79, 82, 88, 91, 91, 101, 101, 103, 103, 110, 112, 112, 118, 128, 134, 137, 152, 152, 159, 159, 162, 178, 178, 190, 212, 212, 217, 217, 232, 232, 234, 272, 290, 290, 305, 308, 308, 320, 320, 329, 345, 345, 346, 369, 370, 370, 401, 401, 421, 421, 423, 431, 636, 636, 654, 654, 669, 737, 737, 767, 767, 769, 769, 780, 800, 800, 815, 827, 827, 860], "frequencies_at_zone_boundary_cm-1": {"q = (1/2, 0, 1/2)": [37, 38, 44, 45, 53, 54, 54, 59, 61, 67, 73, 75, 80, 82, 83, 88, 96, 101, 105, 105, 106, 111, 120, 127, 127, 138, 139, 141, 147, 161, 163, 171, 173, 182, 194, 206, 212, 215, 225, 229, 230, 245, 272, 281, 292, 307, 310, 314, 320, 329, 334, 341, 347, 359, 364, 369, 375, 399, 403, 423, 424, 426, 442, 612, 650, 664, 672, 684, 749, 750, 756, 775, 776, 780, 790, 804, 813, 815, 827, 832, 861], "q = (0, 0, 3/2)": [38, 38, 55, 56, 56, 57, 57, 62, 62, 63, 69, 69, 69, 75, 90, 90, 96, 96, 98, 103, 108, 116, 116, 118, 129, 129, 142, 144, 144, 144, 162, 171, 171, 184, 196, 196, 198, 219, 219, 236, 236, 246, 261, 279, 279, 319, 319, 321, 324, 335, 335, 341, 357, 357, 364, 377, 377, 395, 395, 427, 428, 430, 430, 615, 615, 672, 672, 698, 750, 750, 760, 760, 773, 784, 803, 803, 814, 821, 823, 823, 861], "q = (0, 1/2, 1)": [40, 40, 44, 49, 52, 52, 57, 65, 67, 67, 73, 78, 81, 84, 85, 92, 93, 93, 98, 102, 109, 109, 116, 119, 121, 128, 136, 147, 148, 157, 170, 174, 177, 178, 195, 196, 203, 220, 224, 227, 242, 244, 269, 276, 286, 309, 311, 314, 325, 331, 337, 342, 351, 362, 364, 370, 379, 392, 404, 421, 429, 432, 438, 606, 651, 654, 684, 689, 738, 741, 767, 772, 774, 779, 797, 802, 812, 819, 822, 832, 862]}, "dispersion_cm-1": {"(ζ, 0, 0)": {"ζ = 0": [0, 0, 0, 47, 51, 51, 59, 59, 66, 70, 70, 79, 82, 88, 91, 95, 101, 101, 103, 104, 110, 112, 112, 118, 128, 134, 137, 152, 159, 159, 162, 172, 178, 179, 190, 212, 212, 217, 219, 232, 232, 234, 272, 290, 305, 308, 308, 315, 320, 329, 338, 345, 345, 346, 369, 370, 379, 401, 401, 421, 423, 431, 437, 636, 654, 654, 669, 734, 737, 737, 767, 769, 769, 780, 781, 800, 815, 816, 827, 827, 860], "ζ = 3/4*": [38, 40, 46, 48, 51, 54, 57, 61, 66, 68, 73, 75, 79, 84, 87, 90, 94, 95, 97, 98, 109, 113, 115, 121, 126, 133, 136, 142, 151, 154, 164, 172, 174, 182, 190, 200, 207, 220, 224, 232, 235, 242, 270, 280, 283, 308, 315, 317, 325, 331, 334, 342, 349, 359, 365, 373, 377, 397, 400, 426, 428, 433, 435, 614, 630, 669, 677, 691, 738, 741, 768, 771, 772, 779, 797, 804, 813, 818, 826, 828, 863], "ζ = 3/2": [40, 40, 44, 49, 52, 52, 57, 65, 67, 67, 73, 78, 81, 84, 85, 92, 93, 93, 98, 102, 109, 109, 116, 119, 121, 128, 136, 147, 148, 157, 170, 174, 177, 178, 195, 196, 203, 220, 224, 227, 242, 244, 269, 276, 286, 309, 311, 314, 325, 331, 337, 342, 351, 362, 364, 370, 379, 392, 404, 421, 429, 432, 438, 606, 651, 654, 684, 689, 738, 741, 767, 772, 774, 779, 797, 802, 812, 819, 822, 832, 862]}, "(ζ, ζ, 0)": {"ζ = 0": [0, 0, 0, 47, 51, 51, 59, 59, 66, 70, 70, 79, 82, 88, 91, 95, 101, 101, 103, 104, 110, 112, 112, 118, 128, 134, 137, 152, 159, 159, 162, 172, 178, 179, 190, 212, 212, 217, 219, 232, 232, 234, 272, 290, 305, 308, 308, 315, 320, 329, 338, 345, 345, 346, 369, 370, 379, 401, 401, 421, 423, 431, 437, 636, 654, 654, 669, 734, 737, 737, 767, 769, 769, 780, 781, 800, 815, 816, 827, 827, 860], "ζ = 1/3*": [29, 36, 45, 49, 51, 55, 56, 62, 65, 69, 72, 77, 82, 83, 86, 91, 93, 97, 98, 101, 110, 113, 116, 122, 125, 129, 133, 145, 152, 158, 167, 175, 178, 181, 187, 204, 206, 220, 225, 227, 236, 242, 272, 280, 290, 307, 311, 314, 323, 330, 338, 341, 349, 359, 365, 370, 379, 395, 403, 422, 427, 432, 437, 612, 650, 656, 682, 697, 737, 742, 767, 771, 772, 781, 791, 808, 808, 817, 826, 830, 862], "ζ = 1/2": [40, 40, 44, 49, 52, 52, 57, 65, 67, 67, 73, 78, 81, 84, 85, 92, 93, 93, 98, 102, 109, 109, 116, 119, 121, 128, 136, 147, 148, 157, 170, 174, 177, 178, 195, 196, 203, 220, 224, 227, 242, 244, 269, 276, 286, 309, 311, 314, 325, 331, 337, 342, 351, 362, 364, 370, 379, 392, 404, 421, 429, 432, 438, 606, 651, 654, 684, 689, 738, 741, 767, 772, 774, 779, 797, 802, 812, 819, 822, 832, 862]}, "(0, 0, ζ)": {"ζ = 0": [0, 0, 0, 47, 51, 51, 59, 59, 64, 70, 70, 82, 88, 91, 91, 101, 101, 103, 103, 104, 111, 112, 112, 119, 128, 134, 145, 152, 152, 159, 159, 162, 178, 178, 190, 212, 212, 217, 217, 232, 232, 234, 274, 290, 290, 308, 308, 313, 320, 320, 329, 345, 345, 346, 370, 370, 382, 401, 401, 421, 421, 423, 454, 636, 636, 654, 654, 673, 737, 767, 767, 769, 769, 781, 800, 800, 810, 827, 827, 835, 860], "ζ = 3/4*": [37, 37, 45, 52, 52, 53, 57, 57, 62, 65, 65, 77, 82, 82, 83, 93, 93, 97, 104, 104, 111, 114, 114, 124, 133, 133, 133, 144, 154, 156, 156, 169, 175, 175, 200, 200, 205, 220, 220, 237, 238, 238, 269, 282, 282, 308, 314, 314, 326, 326, 331, 343, 351, 351, 370, 373, 373, 400, 400, 424, 430, 430, 441, 625, 625, 669, 669, 684, 742, 742, 759, 776, 776, 776, 802, 802, 811, 824, 824, 829, 863], "ζ = 3/2": [38, 38, 55, 56, 56, 57, 57, 62, 62, 63, 69, 69, 69, 75, 90, 90, 96, 96, 98, 103, 108, 116, 116, 118, 129, 129, 142, 144, 144, 144, 162, 171, 171, 184, 196, 196, 198, 219, 219, 236, 236, 246, 261, 279, 279, 319, 319, 321, 324, 335, 335, 341, 357, 357, 364, 377, 377, 395, 395, 427, 428, 430, 430, 615, 615, 672, 672, 698, 750, 750, 760, 760, 773, 784, 803, 803, 814, 821, 823, 823, 861]}}, "density_of_states": {"bin_width_cm-1": 50, "percent_of_modes": [5, 18, 13, 8, 8, 4, 10, 7, 6, 0, 0, 0, 2, 4, 2, 6, 6, 1]}, "mean_frequency_cm-1": 323, "mean_frequency_by_element_cm-1": {"Cs": 69, "Ti": 304, "I": 190, "O": 397}, "debye_temperature_of_the_mean_frequency_K": 620, "widest_gap_cm-1": 152, "branch_groups": [{"branches": 42, "range_cm-1": [0, 246], "kinetic_energy_percent": {"O": 50, "I": 34, "Cs": 14}}, {"branches": 15, "range_cm-1": [261, 382], "kinetic_energy_percent": {"O": 83}}, {"branches": 2, "range_cm-1": [392, 404], "kinetic_energy_percent": {"O": 90}}, {"branches": 4, "range_cm-1": [421, 454], "kinetic_energy_percent": {"O": 66, "Ti": 23, "I": 11}}, {"branches": 17, "range_cm-1": [606, 835], "kinetic_energy_percent": {"O": 90}}, {"branches": 1, "range_cm-1": [860, 863], "kinetic_energy_percent": {"O": 95}}], "zero_point_energy_meV_per_atom": 60.1, "vibrational_free_energy_meV_per_atom": {"50 K": 59, "100 K": 56, "200 K": 41, "298 K": 18, "600 K": -90, "1000 K": -289}, "vibrational_entropy_J_per_K_mol_atoms": {"50 K": 3.7, "100 K": 9.5, "200 K": 19.0, "298 K": 26.3, "600 K": 41.4, "1000 K": 53.5}, "isochoric_heat_capacity_J_per_K_mol_atoms": {"50 K": 5.9, "100 K": 11.0, "200 K": 16.6, "298 K": 19.6, "600 K": 23.1, "1000 K": 24.2}, "isochoric_specific_heat_at_298_K_J_per_g_K": 0.388, "mean_on_site_force_constant_N_per_m": {"Cs": 43, "Ti": 311, "I": 593, "O": 210}, "rms_displacement_along_one_axis_at_298_K_Å": {"Cs": 0.128, "Ti": 0.101, "I": 0.103, "O": 0.14}, "rms_displacement_along_one_axis_at_0_K_Å": {"Cs": 0.045, "Ti": 0.043, "I": 0.038, "O": 0.069}, "rms_displacement_by_axis_at_298_K_Å": {"Cs": {"c": 0.121, "perpendicular to c": 0.132}, "Ti": {"c": 0.105, "perpendicular to c": 0.1}, "I": {"c": 0.106, "perpendicular to c": 0.102}, "O": {"c": 0.141, "perpendicular to c": 0.14}}}, "structure": {"cell": {"a": 11.715, "c": 11.699}, "sites": [["Cs", "6c", 0, 0, 0.3364], ["Ti", "3a", 0, 0, 0], ["I", "18f", 0.0244, 0.4061, 0.7741], ["O", "18f", 0.0359, 0.5736, 0.3623], ["O", "18f", 0.0468, 0.1492, 0.1016], ["O", "18f", 0.0554, 0.535, 0.1311]], "relaxed_in": "r²SCAN", "starting_structure": "a measured one from the Crystallography Open Database"}, "ground_state": {"method": "r²SCAN", "program": "dft", "energy_above_hull_meV_per_atom": 0, "magnetic_order": "none"}, "notes_on_the_results": {"notes": ["The optical frequencies at Γ are without the shift of the longitudinal modes, which takes none above the highest.", "The zone's boundary is listed only where a wave doubles the cell. The softest mode there has 55% of its kinetic energy on I and 35% on O. O moves furthest."]}, "run_times": {"this_property": ["r²SCAN single point, 128 runs: from 10 s (27 atoms, 4×4×4 k-mesh) to 61 s (54 atoms, 32 k-points) on 16 vCPUs (AMD EPYC), summing to 85 min.", "r²SCAN DFPT permittivity and Born charges with their ground state (27 atoms, 3×3×3 k-mesh, further k-points of its own for the field's response): 16 s on 16 vCPUs (AMD EPYC).", "phonopy, phonon spectrum and thermal properties from given force constants (27 atoms): 7 s on 4 vCPUs (AMD EPYC).", "phonopy, phonon density of states from given force constants (27 atoms): 3 s on 4 vCPUs (AMD EPYC).", "phonopy, phonon dispersion from given force constants (27 atoms): 2 s on 4 vCPUs (AMD EPYC).", "Together these used 23 vCPU-hours."]}}